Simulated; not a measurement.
{"formula": "LaOSe", "space_group": "Cmce", "property": "Seebeck coefficient against doping and temperature", "of": {"carriers": "holes"}, "method": {"name": "Boltzmann equation at a constant relaxation time, on r²SCAN's bands with spin–orbit coupling", "program": "The DFT code and BoltzTraP2 26.3.1", "known_error": "In our tests on 18 doped crystals with gaps under 1 eV in r²SCAN, it missed 76 measured coefficients by 24 μV/K in the median, and nine in ten by under 100."}, "notes": ["BoltzTraP2 interpolated the bands from 717 k-points that symmetry leaves distinct, and misses further points near the edges by about 1 meV.", "Each mass is that of one parabolic band with as many holes and the same conductivity or Seebeck coefficient. Those are of the holes alone, and count the undoped crystal's own among them.", "While one sign of carrier conducts, the coefficient depends on how the relaxation time changes with energy, and not on its length. The second set of values has scattering in proportion to the density of states, which in doped crystals missed measurements by more, nearly always falling short, and sometimes had the wrong sign.", "The highest power factor is sought among the dopings of 10¹⁷ to 10²¹ per cm³ that give the coefficient the carriers' own sign, and leave the Fermi level within 0.5 eV of the gap.", "Doping only moves the Fermi level in the static crystal's bands, which is crude at 10²¹ per cm³. Phonon drag and polarons are left out, and whether the crystal can be so doped or so heated isn't calculated."], "caution": "Some of these results are doubtful; see the notes after them.", "structure": {"cell": {"a": 13.621, "b": 6.086, "c": 6.082}, "sites": [["La", "8d", 0.1666, 0, 0], ["O", "8e", 0.25, 0.2432, 0.25], ["Se", "8f", 0, 0.1385, 0.6392]], "relaxed_in": "r²SCAN", "starting_structure": "a calculated one, made by putting other elements into a structure from the Materials Project or the Crystallography Open Database and relaxing it with the learned potential PET-OMat"}, "values": {"net_doping_per_cm3": [1e+18, 1e+19, 1e+20, 1e+21], "seebeck_coefficient_microvolt_per_K": {"300 K": [522, 324, 132, 17], "600 K": [581, 386, 189, 34], "900 K": [115, 398, 224, 50]}, "seebeck_coefficient_with_scattering_by_density_of_states_microvolt_per_K": {"300 K": [499, 304, 126, 12], "600 K": [574, 377, 182, 25], "900 K": [460, 408, 215, 39]}, "seebeck_coefficient_by_axis_microvolt_per_K": {"a": {"300 K": [463, 266, 90, 22], "600 K": [536, 345, 158, 43], "900 K": [-10, 363, 204, 64]}, "b": {"300 K": [522, 325, 132, 17], "600 K": [581, 386, 190, 33], "900 K": [121, 399, 224, 50]}, "c": {"300 K": [521, 324, 132, 17], "600 K": [581, 386, 189, 33], "900 K": [109, 398, 223, 50]}}, "conductivity_over_relaxation_time_1e18_per_ohm_m_s": {"300 K": [0.048, 0.48, 4.8, 41], "600 K": [0.047, 0.47, 4.7, 40], "900 K": [0.13, 0.47, 4.5, 40]}, "conductivity_over_relaxation_time_by_axis_1e18_per_ohm_m_s": {"a": {"300 K": [0.00075, 0.0071, 0.048, 0.3], "600 K": [0.00049, 0.0048, 0.041, 0.31], "900 K": [0.0013, 0.0042, 0.037, 0.31]}, "b": {"300 K": [0.071, 0.71, 7.1, 61], "600 K": [0.071, 0.7, 7.0, 61], "900 K": [0.19, 0.71, 6.8, 60]}, "c": {"300 K": [0.071, 0.71, 7.1, 61], "600 K": [0.07, 0.7, 6.9, 60], "900 K": [0.19, 0.71, 6.8, 59]}}, "undoped_seebeck_coefficient_microvolt_per_K": {"600 K": -132, "900 K": -106}, "undoped_seebeck_coefficient_with_scattering_by_density_of_states_microvolt_per_K": {"600 K": 606, "900 K": 396}, "undoped_seebeck_coefficient_by_axis_microvolt_per_K": {"a": {"600 K": -365, "900 K": -219}, "b": {"600 K": -122, "900 K": -99}, "c": {"600 K": -140, "900 K": -113}}, "undoped_conductivity_over_relaxation_time_1e18_per_ohm_m_s": {"600 K": 0.0041, "900 K": 0.12}, "undoped_conductivity_over_relaxation_time_by_axis_1e18_per_ohm_m_s": {"a": {"600 K": 6e-05, "900 K": 0.0014}, "b": {"600 K": 0.006, "900 K": 0.18}, "c": {"600 K": 0.0061, "900 K": 0.18}}, "undoped_carriers_of_each_sign_per_cm3": {"600 K": 4.1e+16, "900 K": 1.3e+18}, "fermi_level_below_the_valence_band_top_eV": {"300 K": [-0.1, -0.03, 0.05, 0.4], "600 K": [-0.24, -0.12, 0.02, 0.4], "900 K": [-0.35, -0.21, -0.02, 0.4]}, "conductivity_mass_in_electron_masses": {"300 K": [0.59, 0.59, 0.59, 0.69], "600 K": [0.6, 0.6, 0.61, 0.7], "900 K": [0.61, 0.61, 0.62, 0.71]}, "seebeck_mass_in_electron_masses": {"300 K": [1.2, 1.2, 1.1, 0.55], "600 K": [1.0, 1.0, 0.94, 0.56], "900 K": [0.89, 0.88, 0.84, 0.56]}, "highest_power_factor_over_relaxation_time_1e10_W_per_m_K2_s": {"300 K": 8.6, "600 K": 17, "900 K": 25}, "doping_at_that_power_factor_per_cm3": {"300 K": 7e+19, "600 K": 1e+20, "900 K": 2e+20}, "seebeck_coefficient_at_that_power_factor_microvolt_per_K": {"300 K": 166, "600 K": 167, "900 K": 172}, "gap_of_these_bands_eV": 0.91}, "ground_state": {"method": "r²SCAN", "program": "dft", "energy_above_hull_meV_per_atom": 29, "magnetic_order": "none"}, "notes_on_the_results": {"notes": ["The undoped crystal's own electrons and holes change the coefficient by 10 μV/K or more up to 10¹⁹ per cm³ at 900 K, and the second set's often at heavier doping and lower temperature too. Those values hang on the gap, and on giving electrons and holes the same relaxation time. r²SCAN usually makes a gap too narrow. HSE06 gives these bands a gap of 1.38 eV.", "The bands have a gap of 0.91 eV, against a gap of 0.92 eV without spin–orbit coupling. r²SCAN puts empty f bands too low and filled ones too high, so these results would be unreliable if the narrow f bands of La lay near a band edge, which this calculation doesn't tell.", "Within 0.3 eV of their top, the valence bands have maxima at the zone-boundary point k = (1, 0, 0) (one valley). Here k is in the reciprocal axes of the conventional cell. Valleys with a barrier of under 15 meV between them count as one.", "The undoped values hang on the gap, and the coefficient above all on the assumption that electrons and holes have the same relaxation time. At 600 and 900 K the two sets disagree even in its sign, so the bands alone don't settle it. At 600 K they hold only for a perfect crystal, since a real one's defects can outnumber so few carriers. At 300 K the gap is too wide for the sums to give them.", "The values without an axis are for grains of all orientations side by side. It can conduct under 5% as well along a as it does at best, so the coefficient there is of little use, and a few carriers of the other sign can set it.", "The remaining notes are on the crystal's structure and ground state.", "At its size, the gap in r²SCAN is typically 20 to 40% too narrow, by our tests, and can be under half the real one."]}, "run_times": {"this_property": ["r²SCAN+SOC single point with band energies, 4 runs (12 atoms, 96 k-points): from 23 s (bands at 36 k-points) to 91 s (bands at 258 k-points) on 16 vCPUs, summing to 4.5 min.", "BoltzTraP2, band interpolation and Boltzmann transport (12 atoms, 4 bands, 717 irreducible k-points): 13 s on 4 vCPUs (Intel Xeon).", "BoltzTraP2, band interpolation and search for valleys (12 atoms, 4 bands, 717 irreducible k-points): 12 s on 4 vCPUs (Intel Xeon).", "Together these used 74 vCPU-minutes."]}}